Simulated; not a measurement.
{"formula": "Tl3La2BiSe6", "space_group": "C2/m", "property": "orbital make-up of the electronic states", "method": {"name": "r²SCAN+rVV10, with Löwdin's projections of the states", "program": "our DFT code", "known_error": "In our tests on 61 crystals, our DFT code and VASP agreed within 0.05 eV on a centre and 1 point on a share nine times in ten, but another choice of orbitals often changes a share by 10 to 60% of itself, and typically moves a centre by 0.1 eV, or by 0.3 for an early metal's d and 0.7 for a metal's p."}, "notes": ["Our DFT code projects the states on free atoms' orbitals, made orthogonal by Löwdin's method, and our own script averages over energy, so counts and shares are approximate.", "A shell's centre is the mean energy of the middle 80% of its filled states, over all its element's atoms, and its marks are the means around their 10% and 90% points. Its count includes its share of the bonds, so a formally empty shell has one too.", "Energies are from the valence-band top, and states are counted down to −12 eV, or −17 for Tl 6s, Tl 6p, La 5d, Bi 6s, Bi 6p and Se 4p. A shell may have gaps between its marks, so its centre is a mean and needn't be a level. Weight in a distant band can pull a mark far out, and the centre too.", "The shares of the highest filled and the lowest empty state are means over any states that are degenerate with them. Those within 0.3 eV can differ, since a flatter band nearby can outweigh that state.", "The rest of the states lies in shells that aren't named, such as most elements' outer s, or in no orbital, as between the atoms. Most metals' empty p shells aren't projected on, so their neighbours' counts and shares take in part of that weight.", "The d shell of La is wide enough to take in part of the neighbours' states, so its weight in the filled states can be too high.", "The f shell of La is empty in the free atom, so its count is mixed in from other states, and its weight in the filled states depends much on the projection.", "r²SCAN puts the empty f levels of La too low, so their share of the lowest empty states can be too high.", "These states are calculated without spin–orbit coupling, which would split Bi 6p, Se 4p and Tl 6p.", "The remaining notes are on the crystal's structure and ground state.", "Without spin–orbit coupling, the gap in r²SCAN+rVV10 of a compound of Pb, Bi or Po can be far wider than the real one, as it is in PbTe and Bi₂Te₃.", "With spin–orbit coupling a gap in r²SCAN+rVV10 is usually too narrow, so it needn't be nearer the real one than the gap without."], "values": {"filled_shells": {"Tl 6s": {"electrons_per_atom": 1.9, "centre_eV": -4.56, "lower_mark_eV": -5.7, "upper_mark_eV": -0.9}, "Tl 6p": {"electrons_per_atom": 1.0, "centre_eV": null, "lower_mark_eV": null, "upper_mark_eV": -1.6}, "La 5d": {"electrons_per_atom": 1.8, "centre_eV": null, "lower_mark_eV": null, "upper_mark_eV": -1.1}, "La 4f": {"electrons_per_atom": 0.2, "centre_eV": -1.46, "lower_mark_eV": -2.9, "upper_mark_eV": -0.7}, "Bi 6s": {"electrons_per_atom": 2.0, "centre_eV": -10.52, "lower_mark_eV": -13.2, "upper_mark_eV": -4.2}, "Bi 6p": {"electrons_per_atom": 2.2, "centre_eV": null, "lower_mark_eV": null, "upper_mark_eV": -2.4}, "Se 4p": {"electrons_per_atom": 4.6, "centre_eV": -2.15, "lower_mark_eV": -4.3, "upper_mark_eV": -1.0}}, "shares_within_0.3_eV_of_the_valence_band_top_percent": {"Se 4p": 66, "Tl 6s": 21, "La 4f": 5, "La 5d": 3, "Tl 6p": 1, "Bi 6p": 1, "the rest": 3}, "shares_within_0.3_eV_of_the_conduction_band_bottom_percent": {"Tl 6p": 39, "Bi 6p": 28, "La 5d": 9, "Se 4p": 7, "La 4f": 5, "Tl 6s": 1, "the rest": 12}, "shares_of_the_highest_filled_state_percent": {"Se 4p": 68, "Tl 6s": 21, "La 4f": 6, "Bi 6p": 2, "Tl 6p": 1, "the rest": 2}, "shares_of_the_lowest_empty_state_percent": {"Tl 6p": 42, "Bi 6p": 31, "La 5d": 7, "Se 4p": 4, "La 4f": 3, "the rest": 13}}, "structure": {"cell": {"a": 7.516, "b": 13.02, "c": 7.997, "beta": 108.29}, "sites": [["Tl", "2a", 0, 0, 0], ["Tl", "4g", 0, 0.3312, 0], ["La", "4h", 0, 0.1664, 0.5], ["Bi", "2d", 0, 0.5, 0.5], ["Se", "4i", 0.2442, 0, 0.7183], ["Se", "8j", 0.2361, 0.3356, 0.715]], "relaxed_in": "r²SCAN+rVV10", "starting_structure": "a calculated one from the Alexandria database"}, "ground_state": {"method": "r²SCAN+rVV10", "program": "our DFT code", "energy_above_hull_meV_per_atom": 5, "magnetic_order": "none"}, "notes_on_the_results": {"notes": ["Part of Tl 6p lies far down, among the s bands, which pull its lower mark down to −12.5 eV, and can pull its centre too, which comes out at −4.21 eV, so neither is given as a value.", "Part of La 5d lies far down, among the s bands, which pull its lower mark down to −11.6 eV, and can pull its centre too, which comes out at −3.25 eV, so neither is given as a value.", "Part of Bi 6p lies far down, among the s bands, which pull its lower mark down to −10.3 eV, and can pull its centre too, which comes out at −3.99 eV, so neither is given as a value."]}, "run_times": {"this_property": ["Our DFT code, r²SCAN+rVV10 single point with density of states (12 atoms, 4×4×4 k-mesh, 648-point k-mesh for the density of states): 1.7 min on 16 vCPUs (Intel Xeon)."]}}